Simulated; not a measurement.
{"formula": "ScZrMo4", "space_group": "F-43m", "property": "dilute substitutional solute", "of": {"solute": "Mn"}, "method": {"name": "r²SCAN supercell, relaxed in a fixed cell and corrected for its strain", "program": "dft", "known_error": "In pure non-magnetic metals, plain r²SCAN missed 22 measured heats of solution by 0.13 eV on average and up to 0.5, 32 changes of volume by 0.6 Å³ and up to 3.8, with transition metals' the worst, and 18 bindings with a vacancy by 0.07 eV and up to 0.2, and all three heats at saturation were 0.3 to 0.7 eV too high; no compound was checked."}, "notes": ["One atom of Mn took the place of one of Mo or Zr or Sc in a supercell of 48 atoms that repeats every 10.7 Å, and the atoms were relaxed in the fixed cell. Each of three unlike sites was calculated."], "values": {"replaces": "Mo", "heat_of_solution_from_its_element_eV": 0.15, "chemical_potential_of_the_replaced_atom_for_that_heat_from_its_element_eV": 0.0, "heat_of_solution_at_saturation_eV": 0.35, "change_of_volume_Å3_per_solute_atom": -3.2, "solute_moment_μB": 2.9}, "structure": {"cell": {"a": 7.579}, "sites": [["Sc", "4a", 0, 0, 0], ["Zr", "4c", 0.25, 0.25, 0.25], ["Mo", "16e", 0.6252, 0.6252, 0.6252]], "relaxed_in": "r²SCAN", "starting_structure": "a calculated one from the Alexandria database"}, "ground_state": {"method": "r²SCAN", "program": "dft", "energy_above_hull_meV_per_atom": 4, "magnetic_order": "none"}, "notes_on_the_results": {"notes": ["Its heat of solution on Mo is 0.15 eV, counted from antiferromagnetic δ-Mn (space group Im-3m, lower in r²SCAN than its usual form). That is for the growth of the host that favours the solute most, with a chemical potential, counted from the element at 0 K, of 0.00 eV for Mo, in equilibrium with elemental Mo. The heat would be 1.05 eV on Zr and 1.26 eV on Sc, in the growth that favours each. At saturation the heat on Mo is 0.35 eV, with chemical potentials, counted from the elements at 0 K, of −0.21 eV for Mn and 0.00 eV for Mo, in equilibrium with elemental Mo, elemental Sc and solid ScMn₂ (structure by analogy). That heat depends on how stable solid ScMn₂ really is, for which only a predicted structure was used. The higher the heat at saturation, the less dissolves.", "With the Mn on Mo, relaxing moves the nearest atoms: 6 Mo by 0.01 Å inwards; 3 Sc by 0.02 Å inwards; 3 Zr by 0.02 Å inwards. The Mn stays on the site, and as nearest neighbours has 6 Mo at 2.67 Å, 3 Zr at 3.12 Å and 3 Sc at 3.13 Å. By the cell's stress and the host's bulk modulus, each atom of Mn would shrink the crystal by 3.2 Å³, or 18% of a mean atom's volume. The Mn has a moment of 2.90 μB. A real solute's may fluctuate or be screened, which this calculation can't show, and its size and heat depend on it. The cell has a net moment of 1.15 μB, along the solute's.", "On Zr the Mn would change the volume by −5.2 Å³, has a moment of 4.00 μB, and has 12 Mo at 3.12 Å and 4 Sc at 3.26 Å. On Sc it would change the volume by −4.5 Å³, has a moment of 4.08 μB, and has 12 Mo at 3.12 Å and 4 Zr at 3.26 Å.", "No site between the atoms was calculated. Each cell was relaxed again after the Mn had been pushed 0.3 Å off its place, so that no symmetry could hold it. That gained no more than 0.02 eV. A lower form may still have been missed. Zero-point motion and the entropy of vibrations are left out."]}, "run_times": {"this_property": ["Choice of a supercell: 3 s on 16 vCPUs (AMD EPYC).", "r²SCAN single point, 3 runs (6 atoms, 12×12×12 k-mesh): 22 to 24 s each on 4 vCPUs (Intel Xeon), summing to 68 s.", "r²SCAN single point, 6 runs (48 atoms, spin-polarised): from 24 s (16 k-points) to 3.2 min (6×6×6 k-mesh) on 16 vCPUs (Intel Xeon), summing to 11 min.", "r²SCAN relaxation in a fixed cell, 12 runs (48 atoms, 16 k-points): from 12 s (4 steps) to 4.3 min (spin-polarised, 5 steps) on 16 vCPUs, summing to 14 min.", "Together these used 6.7 vCPU-hours.", "Its runs, timed or not, include those on the perfect crystal, but not any shared ones behind its elements' energies and its competing phases."]}}